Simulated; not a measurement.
{"formula": "KGd2CuSe4", "space_group": "Cmcm", "property": "band gap", "method": {"name": "HSE06, without phonons or spin–orbit coupling", "program": "dft", "known_error": "In our tests on 80 compounds of Cu or Ag, HSE06 missed the measured gap by 0.35 eV on average, and was usually too narrow."}, "notes": ["HSE06 with spin–orbit coupling isn't set up here for magnets.", "Coordinates of k are in the reciprocal axes of the conventional cell.", "The remaining notes are on the crystal's structure and ground state.", "r²SCAN+rVV10 can choose the wrong magnetic order, or give one to a crystal that really has none."], "values": {"band_gap_eV": 1.66, "gap_type": "indirect", "valence_top_at": "Γ", "conduction_bottom_at": "zone-boundary point k = (0, 1, 0)", "least_direct_gap_eV": 1.86, "least_direct_gap_at": "zone-boundary point k = (0, 1, 0)", "band_gap_with_spin_orbit_eV": null}, "structure": {"cell": {"a": 4.115, "b": 13.994, "c": 14.285}, "sites": [["K", "4c", 0, 0.1108, 0.25], ["Gd", "8f", 0, 0.3652, 0.0639], ["Cu", "4c", 0, 0.8402, 0.25], ["Se", "4a", 0, 0, 0], ["Se", "4c", 0, 0.4357, 0.25], ["Se", "8f", 0, 0.2664, 0.6143]], "relaxed_in": "r²SCAN+rVV10", "starting_structure": "a calculated one from the Materials Project"}, "ground_state": {"method": "r²SCAN+rVV10", "program": "dft", "energy_above_hull_meV_per_atom": 0, "band_gap_eV": 1.07, "magnetic_order": "antiferromagnetic"}, "run_times": {"this_property": ["HSE06 single point with band energies (16 atoms, 24 k-points, bands at 2 k-points, spin-polarised): 2.3 min on 16 vCPUs (AMD EPYC)."]}}